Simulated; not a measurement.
{"formula": "MnAu5Zn4", "space_group": "P4/mmm", "property": "magnetocrystalline anisotropy and orbital moments", "method": {"name": "r²SCAN with spin–orbit coupling, in the projected form, by second variation, summed by tetrahedra", "program": "dft", "known_error": "On 20 ferromagnetic metals in our tests, given their measured structures and orders, it had the measured easy direction for 16 and the anisotropy constant within a factor of two for 10, but another order can reverse its sign. r²SCAN has no unique form for spins that can tilt. On 60 random magnets with small cells, in the DFT code but with smearing, older PAW data and coarser k-meshes, the spin–orbit part in its multicollinear form, which we trust less, differed from the projected form's by a median of 21%, and had the other sign for 6. In the projected form, second variation came within 10% of self-consistent runs for 56 of the 58 of those that had both."}, "notes": ["With so heavy an element, second variation can be a third off a self-consistent result.", "The anisotropy is for 0 K, and includes the dipolar energy. We haven't tested the orbital moments against measurements.", "An element's sites are numbered as they come in the structure.", "The remaining notes are on the crystal's structure and ground state.", "r²SCAN can give a metal moments that are too large, or that the real one lacks, and can choose the wrong order."], "caution": "The crystal's structure or ground state is in some doubt; see the notes after the results.", "structure": {"cell": {"a": 3.152, "c": 15.901}, "sites": [["Mn", "1a", 0, 0, 0], ["Au", "1d", 0.5, 0.5, 0.5], ["Au", "2h", 0.5, 0.5, 0.105], ["Au", "2h", 0.5, 0.5, 0.3023], ["Zn", "2g", 0, 0, 0.2028], ["Zn", "2g", 0, 0, 0.4009]], "relaxed_in": "r²SCAN", "starting_structure": "a calculated one from the Alexandria database"}, "values": {"anisotropy_constant_MJ_per_m3": -0.71, "anisotropy_energy_meV_per_magnetic_atom": -0.7, "easy_plane_at_right_angles_to": "c", "direction_is_clear_of_the_k_point_error": true, "field_that_turns_it_out_of_the_plane_T": 5.7, "spin_magnetisation_T": 0.32, "orbital_moments_μB": {"spins along c": {"Mn": 0.002, "Au2": 0.019}, "spins along a": {"Mn": -0.007, "Au2": 0.021}}}, "ground_state": {"method": "r²SCAN", "program": "dft", "energy_above_hull_meV_per_atom": 11, "magnetic_order": "ferromagnetic", "kind_of_order_is_decided_in_this_method": false}, "notes_on_the_results": {"notes": ["Spin–orbit coupling is added to the collinear state by second variation. In r²SCAN the spin moments within atomic spheres are Mn 4.19, Au2 0.04 μB.", "The spins lie in the plane at right angles to c. Along c they cost 0.70 meV per magnetic atom more, so K = −0.71 MJ/m³, to within about 0.17 from the k-points and how they are summed.", "In meV per magnetic atom, the energy along a less that along c is made of −0.60 from spin–orbit coupling in second variation with smearing, +0.07 from removing the smearing and −0.17 from the dipolar fields between the atoms (without a sample's shape). Half the change in each element's spin–orbit energy is Mn +0.16, Au −0.67, Zn −0.01. That splits what two elements cause together equally between them, and would add up to the first part if second order were exact.", "Orbital moments are means over a site's atoms, projected on orthogonalised (Löwdin) atomic orbitals, in second variation, and positive where parallel to the atom's spin.", "As a magnet it has no easy axis, and so no magnetic hardness.", "The dipolar part is summed over the spin density of the run without spin–orbit coupling. It leaves out each atom's field on itself, taking an atom to be all the points that lie nearest to it.", "In its projected form, r²SCAN sees the spin density only along the direction that is being tested, so a tilt of the spins away from that direction has no exchange field.", "The finest k-mesh has 7,776 points. The directions' energies are summed on it by tetrahedra, which have no smearing but converge more slowly with the k-mesh. The density, the spin and orbital moments and the elements' shares have a Gaussian smearing of 0.1 eV. The PAW data and the cutoff, of 528 eV, are the defaults of the DFT code.", "The remaining notes are on the crystal's structure and ground state.", "The magnetic order is undecided, since the lowest states are too close to rank with confidence."]}, "run_times": {"this_property": ["r²SCAN single point (10 atoms, 288 k-points, spin-polarised): 30 s on 4 vCPUs (Intel Xeon).", "NumPy and SciPy, dipolar sum over the spin density: 6 s on 4 vCPUs (Intel Xeon).", "r²SCAN single point with force-theorem magnetic anisotropy, continued from the converged state, 2 runs (10 atoms, 288 k-points, spin-polarised): 4.4 min (2,304-point k-mesh for the non-self-consistent bands) and 8.6 min (7,776-point k-mesh for the non-self-consistent bands) on 4 vCPUs (Intel Xeon).", "Together these used 54 vCPU-minutes."]}}